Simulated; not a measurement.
{"formula": "TiFe5Al4", "space_group": "P4/mmm", "property": "electric field gradients and quadrupole couplings", "method": {"name": "r²SCAN", "program": "dft", "known_error": "In our tests on 74 crystals, none a known magnet or with a U, 83 quadrupole couplings lay typically 10% from the measured ones, but small ones can be far off, and in four salts with nearly degenerate d orbitals Fe's Mössbauer splittings were mostly 1.6 to 3 times too large."}, "notes": ["The gradients are for atoms at rest. Vzz is the tensor's principal value of largest size. A coupling is the size of eQVzz/h, for the isotope's tabulated quadrupole moment Q (Stone, IAEA, INDC(NDS)-0833, 2021). A site's number counts its element's sites in the structure's order.", "At Ti, Fe1, Fe2 and Fe3, a coarser mesh of k-points may change the gradient by up to a quarter, or by 0.04 × 10²¹ V/m² where it is small.", "The gradients are those of the magnetic state, whose order, uneven filling of the orbitals or slight distortion can give a site a gradient or an asymmetry that the structure's symmetry forbids. Where it makes a site's atoms differ, the largest is given. An NQR line leaves out the hyperfine field of that order, which would split it.", "The remaining notes are on the crystal's structure and ground state.", "r²SCAN puts the magnetic metals Cr, Fe and Co too low in energy beside many of their compounds, so one that has been made can seem unstable, most of all where that element is among its competing phases.", "r²SCAN can give a metal moments that are too large, or that the real one lacks, and can choose the wrong order."], "caution": "Some of these results are doubtful; see the notes after them.", "structure": {"cell": {"a": 2.899, "c": 14.737}, "sites": [["Ti", "1a", 0, 0, 0], ["Fe", "1d", 0.5, 0.5, 0.5], ["Fe", "2h", 0.5, 0.5, 0.0987], ["Fe", "2h", 0.5, 0.5, 0.2971], ["Al", "2g", 0, 0, 0.1918], ["Al", "2g", 0, 0, 0.3988]], "relaxed_in": "r²SCAN", "starting_structure": "a calculated one from the Alexandria database"}, "values": {"sites": {"Ti": {"Vzz_1e21_V_per_m2": -0.11, "asymmetry": 0.75, "isotope": "49Ti", "quadrupole_coupling_size_MHz": 0.667, "highest_NQR_line_MHz": 0.134}, "Fe1": {"Vzz_1e21_V_per_m2": 2.38, "asymmetry": 0.55}, "Fe2": {"Vzz_1e21_V_per_m2": -1.88, "asymmetry": 0.04}, "Fe3": {"Vzz_1e21_V_per_m2": 2.23, "asymmetry": 0.9}, "Al1": {"Vzz_1e21_V_per_m2": -0.55, "asymmetry": 0.02, "Vzz_axis": "along c", "isotope": "27Al", "quadrupole_coupling_size_MHz": 1.97, "highest_NQR_line_MHz": 0.59}, "Al2": {"Vzz_1e21_V_per_m2": 0.25, "asymmetry": 0.13, "Vzz_axis": "at right angles to c", "isotope": "27Al", "quadrupole_coupling_size_MHz": 0.885, "highest_NQR_line_MHz": 0.265}}}, "ground_state": {"method": "r²SCAN", "program": "dft", "energy_above_hull_meV_per_atom": 91, "magnetic_order": "antiferromagnetic"}, "notes_on_the_results": {"notes": ["By Löwdin's projections, Al1's p orbital along the axis of Vzz holds 0.90 electrons, and the two across it 0.82 each on average; Al2's p orbital along the axis of Vzz holds 0.82 electrons, and the two across it 0.84 each on average. These counts move charge from anions to cations, so they compare only between sites with like neighbours, and to about 0.03 electron. In our tests an imbalance of under 0.2 electron followed the gradient poorly.", "Where the asymmetry is near 1, Vzz's sign and axis say little.", "The remaining notes are on the crystal's structure and ground state.", "In its magnetic order, a distortion strains the crystal by up to 1.7%, which is averaged out in the structure that is given."]}, "run_times": {"this_property": ["r²SCAN single point with electric field gradients, 2 runs (20 atoms, spin-polarised): 69 s (378 k-points) and 2.3 min (768 k-points) on 16 vCPUs (AMD EPYC).", "r²SCAN single point (20 atoms, 378 k-points, spin-polarised): 77 s on 16 vCPUs (AMD EPYC).", "Together these used 76 vCPU-minutes."]}}